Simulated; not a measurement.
{"title": "On amorphous HfF₄, one Hf atom takes 1 CO", "sort": "ligand addition", "process": "A model of a step in thermal atomic layer etching. Materials and reagents are varied systematically, so this pair needn't be a known or workable etch.", "surface": "amorphous HfF₄. The reacting atom is one of the top Hf atoms, chosen for its low coordination. It starts with 6 F as neighbours, of which 2 F are terminal.", "notation": "Each energy is that of its equation's right side less the left, so it's negative where energy is released. What isn't in square brackets is a gas.", "series": [{"series": "On fluorides and fluorinated surfaces, a metal atom takes 1 CO", "what_changes": "the surface", "here": "amorphous HfF₄"}, {"series": "On surfaces of HfF₄, a metal atom takes 1 CO", "what_changes": "the face or the site", "here": "amorphous HfF₄"}, {"series": "On amorphous HfF₄, one Hf atom takes 1 of a neutral base", "what_changes": "the ligand", "here": "CO"}, {"series": "On amorphous HfF₄, one Hf atom takes one CO after another", "what_changes": "their number", "here": 1}], "method": {"slab": "The slab is the lowest of 16 melts that were quenched within about 25 ps by the learned potential PET-MAD with D3(BJ). Both its sides were relaxed in r²SCAN+rVV10 before its lowest atoms were held. For this record DFT relaxed all but the 41 held atoms of the slab's 105 (Hf₂₁F₈₄), in a periodic cell of 11.80 by 11.80 Å at 90° (1.39 nm²) that is 30 Å high.", "dft": "Plane-wave PAW DFT in our DFT code, with a cutoff of 570 eV (around which the plane waves fade out), the Γ point alone, Gaussian smearing of 0.02 eV and a dipole correction. Each gas is one molecule in a box, at the same cutoff. Structures were converged on r²SCAN+rVV10's own forces, to 0.03 eV/Å unless a doubt says otherwise, by our optimiser, in which a learned potential only chooses the next point. Each energy is then a single point with a search for lower electronic states, magnetic ones included. The values in HSE06-D3(BJ), rev-vdW-DF2, RPBE and ωB97M-V are such single points on r²SCAN+rVV10's structures, and not those methods' own minima or saddles. RPBE has no dispersion term, so can put a state that dispersion binds, as it does a large adsorbed molecule, far too high.", "search": "Each changed surface was searched with the potential PET-MAD-S 1.6, learned from r²SCAN without spin, with D3(BJ) added, in 144 to 480 relaxations from random starts, short hot dynamics, ligands placed anew and hops of anions. Only forms in which every ligand is whole and bonded to the reacting atom, and no other metal atom has moved by over 1.6 Å, were counted. Those counts include a deeper search, from new starts and with more moves of anions, for the surface without its Hf atom and 4 F. Molecules' shapes and spins were searched with the learned potential OrbMol-v2. DFT relaxed the lowest one or few of each, and its own lowest is given. A lower form may exist."}, "known_errors": ["This sort of step hasn't been checked against measurements on surfaces.", "A search with twice the effort and another seed led DFT to a form of one of the changed surfaces over 0.1 eV lower in 11 of 46 repeated cases (by up to 1.33 eV). Those repeats were made without any deeper search. On halides, slabs with 1.5 to 2.1 times the atoms changed 12 cases' energies by 0.076 eV on average (2.1% of their mean size), and by at most 0.22. VASP, on the same structures and where it found the same total moments, changed 26 cases' energies by 0.035 eV on average (1.3% of their mean size), and by at most 0.18. A finer k-mesh changed 24 cases' energies by 0.007 eV on average (0.2% of their mean size), and by at most 0.08.", "With two or more ligands on the atom, one search alone can miss a far lower form. ", "Molecules and crystals passed our check of the changes between like cases, against measured or tabulated enthalpies, which include the vibrations that these energies lack. r²SCAN+rVV10's mean errors, with their shares of the enthalpies' mean size, were 0.17 eV (5%) for 19 sublimations of halides, 0.10 eV (9%) for 13 gaseous dimers and adducts, 0.31 eV (33%) for 9 gas reactions that each exchange two to four F for Cl (half of it from InF₃ alone) and 0.33 eV (35%) for 4 reactions that form gaseous acetylacetonates. In the first two groups its values mostly lie above the enthalpies. On r²SCAN+rVV10's structures the four shares were 4, 8, 50 and 52% in HSE06-D3(BJ); 11, 10, 39 and 46% in rev-vdW-DF2; 43, 42, 41 and 53% in RPBE; 4, 5, 35 and 24% in ωB97M-V.", "Energies are electronic ones, extrapolated to no smearing, with no zero-point, thermal or entropy terms and no spin–orbit coupling. They hold for this slab and coverage, and the slab's size wasn't varied for this case.", "These are differences between minima. No barrier was calculated, nor any decomposition of the ligands, and each gas is the one written molecule, though some would condense or form larger ones."], "doubts": ["An amorphous surface has many unlike sites, and this is one site of one small model."], "values": [{"quantity": "energy to take up the last ligand", "definition": "[the starting surface] + CO → [the surface with 1 CO on its Hf atom]", "eV": {"r²SCAN+rVV10": -0.57, "HSE06-D3(BJ)": -0.47, "rev-vdW-DF2": -0.43, "RPBE": 0.01, "ωB97M-V": -0.48}, "agreement": "The 4 methods with dispersion agree on the sign, and span 0.14 eV, or 25% of r²SCAN+rVV10's value."}, {"quantity": "energy for the atom to leave with its ligands", "definition": "[the surface with 1 CO on its Hf atom] → [the surface without its Hf atom and 4 F] + HfF₄(CO)", "eV": {"r²SCAN+rVV10": 3.2, "HSE06-D3(BJ)": 2.89, "rev-vdW-DF2": 2.37, "ωB97M-V": 3.22}}, {"quantity": "energy for the atom to leave as its plain halide", "definition": "[the starting surface] → [the surface without its Hf atom and 4 F] + HfF₄", "eV": {"r²SCAN+rVV10": 3.0, "HSE06-D3(BJ)": 2.72, "rev-vdW-DF2": 2.23, "ωB97M-V": 3.05}}, {"quantity": "energy of the whole removal from this site", "definition": "[the starting surface] + CO → [the surface without its Hf atom and 4 F] + HfF₄(CO)", "eV": {"r²SCAN+rVV10": 2.63, "HSE06-D3(BJ)": 2.41, "rev-vdW-DF2": 1.94, "RPBE": 0.6, "ωB97M-V": 2.74}, "agreement": "The 4 methods with dispersion agree on the sign, and span 0.80 eV, or 30% of r²SCAN+rVV10's value. RPBE, without dispersion, has the same sign as r²SCAN+rVV10."}], "states": {"about": "All of these are r²SCAN+rVV10's, unless a key names another method. An atom's number is its place in the cell, and a bonded neighbour is any atom within about 1.3 times the sum of the covalent radii. A slab's gap and edges are those of the whole thin slab at its k-points, surface states and underside included, so they aren't the material's own. Where a molecule has no bound empty level, its LUMO is a state of its box. The dipole is the whole cell's, and is positive where its positive end is on top. Numbers differ from state to state. Positions are those of the reacting atom, its ligands and their bonded neighbours, or of the atoms around a vacancy, with the vacuum along +z.", "each": [{"state": "the starting surface", "formula": "Hf₂₁F₈₄", "bonded_neighbours_Å": {"Hf101": "F58 1.88, F29 1.88, F81 2.06, F43 2.08, F40 2.08, F64 2.14"}, "bonds_that_tie_it_to_the_surface_Å": {"Hf101": [2.06, 2.08, 2.08, 2.14]}, "bader_charges_e": {"Hf101": 2.89}, "gap_eV": {"r²SCAN+rVV10": 6.51, "HSE06-D3(BJ)": 8.09}, "band_edges_from_the_vacuum_eV": {"r²SCAN+rVV10": {"highest_filled": -10.42, "lowest_empty": -3.9}, "HSE06-D3(BJ)": {"highest_filled": -11.54, "lowest_empty": -3.45}}, "dipole_e_Å": 0.31, "positions_Å": "F29 11.54 6.23 16.30; F40 10.16 8.56 15.70; F43 10.86 7.35 13.63; F58 8.60 5.91 16.45; F64 8.46 6.97 13.86; F81 10.44 4.86 14.20; Hf101 9.96 6.53 15.32"}, {"state": "the surface with 1 CO on its Hf atom", "formula": "Hf₂₁COF₈₄", "other_starts_relaxed_by_dft_lie_higher_by_eV": [0.17, 0.18, 0.3], "bonded_neighbours_Å": {"Hf101": "F29 1.89, F58 1.91, F43 2.06, F81 2.10, F64 2.10, F40 2.20, C106 2.49"}, "bonds_that_tie_it_to_the_surface_Å": {"Hf101": [2.06, 2.1, 2.1, 2.2]}, "ligands'_bonds_to_metal_atoms_Å": ["CO: C106–Hf101 2.49"], "rise_from_its_starting_place_Å": -0.08, "bader_charges_e": {"Hf101": 2.87, "C106": 1.19, "sum over the ligands": 0.07}, "gap_eV": {"r²SCAN+rVV10": 6.31, "HSE06-D3(BJ)": 7.95}, "band_edges_from_the_vacuum_eV": {"r²SCAN+rVV10": {"highest_filled": -10.1, "lowest_empty": -3.78}, "HSE06-D3(BJ)": {"highest_filled": -11.21, "lowest_empty": -3.26}}, "dipole_e_Å": 0.57, "positions_Å": "F29 10.84 6.12 16.75; F40 10.13 8.52 15.61; F43 10.95 7.15 13.74; F58 8.43 5.00 15.41; F64 8.48 7.22 13.78; F81 10.69 4.80 14.23; Hf101 9.75 6.38 15.23; C106 8.06 7.09 16.93; O107 7.32 7.18 17.76"}, {"state": "CO", "formula": "CO", "bader_charges_e": {"C1": 1.21}}, {"state": "the surface without its Hf atom and 4 F", "formula": "Hf₂₀F₈₀", "other_starts_relaxed_by_dft_lie_higher_by_eV": [0.06, 0.06, 0.12, 0.28], "bonded_neighbours_Å": {"F39": "Hf86 2.06, Hf93 2.19", "F60": "Hf91 1.89", "Hf86": "F40 1.87, F39 2.06, F75 2.07, F38 2.09, F29 2.10, F41 2.11, F4 2.19", "Hf85": "F17 2.03, F23 2.03, F69 2.04, F49 2.05, F10 2.07, F77 2.08, F63 2.14", "Hf91": "F60 1.89, F30 1.95, F72 2.06, F28 2.10, F66 2.12, F59 2.15, F26 2.18", "F54": "Hf88 1.89", "F77": "Hf85 2.08, Hf99 2.17", "Hf88": "F34 1.89, F54 1.89, F79 2.11, F19 2.13, F64 2.19, F72 2.19, F8 2.30"}, "gap_eV": {"r²SCAN+rVV10": 6.17, "HSE06-D3(BJ)": 7.77}, "dipole_e_Å": 0.2, "positions_Å": "F39 10.83 -3.71 14.05; F54 17.35 -6.09 15.37; F60 8.37 -4.95 13.74; F77 12.93 -8.37 13.70; Hf85 11.38 -7.84 12.42; Hf86 11.46 -1.85 14.67; Hf88 15.67 -5.58 14.66; Hf91 7.07 -4.49 12.45"}, {"state": "HfF₄(CO)", "formula": "HfCOF₄", "bonded_neighbours_Å": {"Hf1": "F5 1.89, F3 1.90, F2 1.90, F4 1.90, C6 2.65"}, "bader_charges_e": {"Hf1": 2.77, "F5": -0.7, "C6": 1.2}, "homo_lumo_gap_eV": {"r²SCAN+rVV10": 6.96, "HSE06-D3(BJ)": 8.56}, "positions_Å": "Hf1 8.32 9.16 7.83; F2 9.13 7.71 6.90; F3 6.54 8.85 8.42; F4 9.45 10.01 9.11; F5 8.12 10.48 6.50; C6 8.62 7.31 9.71; O7 8.74 6.53 10.50"}, {"state": "HfF₄", "formula": "HfF₄", "bonded_neighbours_Å": {"Hf1": "F5 1.89, F2 1.89, F4 1.89, F3 1.89"}, "bader_charges_e": {"Hf1": 2.78, "F5": -0.69}}]}, "run_times": ["r²SCAN+rVV10 relaxation in our DFT code, with the learned potential PET-MAD choosing the steps, 15 runs (100 to 107 atoms): 50 to 298 s each on 16 vCPUs (AMD EPYC, Intel Xeon).", "r²SCAN+rVV10 single point in our DFT code, with a search for lower electronic states, 15 runs (100 to 107 atoms): 89 to 973 s each on 16 vCPUs (AMD EPYC, Intel Xeon).", "search for low forms with the learned potential PET-MAD and D3(BJ), 5 runs (100 to 107 atoms): 1,442 to 3,853 s each on 16 vCPUs (AMD EPYC, Intel Xeon).", "search for low forms with the learned potential PET-MAD and D3(BJ) (105 atoms): 1,984 s on 32 vCPUs (AMD EPYC).", "rev-vdW-DF2 single point in our DFT code, with a search for lower electronic states, 4 runs (100 to 107 atoms): 50 to 147 s each on 16 vCPUs (AMD EPYC, AMD EPYC 9755).", "RPBE single point in our DFT code, with a search for lower electronic states, 4 runs (100 to 107 atoms): 32 to 113 s each on 16 vCPUs (AMD EPYC, Intel Xeon).", "HSE06-D3(BJ) single point in our DFT code, with a search for lower electronic states (105 atoms): 20 s on one H200.", "ωB97M-V single point in our DFT code, with a search for lower electronic states (105 atoms): 47 s on one H200.", "HSE06-D3(BJ) single point in our DFT code, with a search for lower electronic states (107 atoms): 20 s on one H100.", "ωB97M-V single point in our DFT code, with a search for lower electronic states (107 atoms): 52 s on one H100.", "search for a molecule's low forms with the learned potential OrbMol-v2, 3 runs (3 to 7 atoms): 7 to 22 s each on 8 vCPUs (AMD EPYC, Intel Xeon).", "r²SCAN+rVV10 relaxation of a molecule in our DFT code, with the learned potential OrbMol-v2 choosing the steps, 3 runs (2 to 7 atoms): 11 to 23 s each on 16 vCPUs (AMD EPYC).", "r²SCAN+rVV10 single point of a molecule in our DFT code, with a search for lower electronic states, 3 runs (2 to 7 atoms): 36 to 92 s each on 8 vCPUs (AMD EPYC).", "rev-vdW-DF2 single point of a molecule in our DFT code, with a search for lower electronic states, 3 runs (2 to 7 atoms): 18 to 70 s each on 8 vCPUs (AMD EPYC).", "RPBE single point of a molecule in our DFT code, with a search for lower electronic states, 3 runs (2 to 7 atoms): 11 to 33 s each on 8 vCPUs (AMD EPYC).", "HSE06-D3(BJ) single point of a molecule in our DFT code, with a search for lower electronic states (2 atoms): 18 s on 8 vCPUs (AMD EPYC).", "ωB97M-V single point of a molecule in our DFT code, with a search for lower electronic states (2 atoms): 92 s on 8 vCPUs (AMD EPYC).", "HSE06-D3(BJ) single point in our DFT code, with a search for lower electronic states, 2 runs (100 atoms): 699 to 877 s each on 16 vCPUs (Intel Xeon).", "ωB97M-V single point in our DFT code, with a search for lower electronic states, 2 runs (100 atoms): 3,264 to 3,282 s each on 16 vCPUs (Intel Xeon).", "HSE06-D3(BJ) single point of a molecule in our DFT code, with a search for lower electronic states, 2 runs (5 to 7 atoms): 11 to 17 s each on one H200.", "ωB97M-V single point of a molecule in our DFT code, with a search for lower electronic states (7 atoms): 24 s on one H200.", "ωB97M-V single point of a molecule in our DFT code, with a search for lower electronic states (5 atoms): 17 s on one H100."]}